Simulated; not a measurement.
{"material": "amorphous SiO₂/largely crystalline HfO₂ with an oxide layer of 50% Ga and 50% Li", "family": "dipole layers between amorphous silica and largely crystalline hafnia", "design": {"dopant": "Li", "codopant": "Ga", "share": 50}, "added_cations_1e14_per_cm2": {"Ga": 3.63, "Li": 3.63}, "method": "Learned potentials made this structure. NEP89 quenched the two films, and PET-MAD relaxed them, and then, with every mass set to 25 u, melted the middle of the stack at 5000 K, held it at 3200 K for 4.5 ps, cooled it to 1400 K in 9 ps and then to 100 K, and relaxed it. r²SCAN at 500 eV (PAW, Γ point, dipole correction) then relaxed it for up to 12 steps, towards 0.12 eV/Å. Atoms tagged 0 stayed where the potentials put them, and those tagged 2 moved as one body. The undoped stacks' and crystalline oxides' values were calculated beforehand in the DFT code, with the same PAW files. A threshold shift is the vacuum step of a blank, which is the same stack with a layer of HfO₂, less this stack's.", "check_against_measurements": "This method missed its check: for six elements, differences between mean shifts were 0.32 V off, where 0.25 was allowed and predicting no change gives 0.44. That supports a large change's direction, and not its size. The other quantities are unchecked. No measured shift was compared for Ga. No measured shift was compared for Li.", "limits": "There is no silicon channel, gate metal or fixed charge, and the layer was put at the interface by hand. The potentials have no explicit long-range electrostatics. PET-MAD's energies favour large dipoles more than r²SCAN's do, so it probably exaggerates differences between layers. The slab's free faces can set its gap. The melt's height is fixed by an assumed volume for each oxide, which the added thickness mostly repeats.", "note": "This is one small glass. Its step scatters from glass to glass by 0.6 to 1.2 V, depending on the layer, so only the mean of many is a prediction. A state's shares are as the DFT code divides it among the atoms, and another division would give other shares.", "zero_of_the_shifts": "The blank only adds HfO₂ to HfO₂, which should shift nothing, yet its vacuum step lies 0.26 ± 0.05 V from that of the stack with no layer, for an unknown cause. So the zero of these shifts is unsure by about that much, and those from the blank were mostly more negative than the measured ones.", "threshold_shift_of_all_cells_V": {"mean": -0.603, "standard_error": 0.082, "cells": 127, "mean_from_the_stack_with_no_layer": -0.336}, "r2SCAN": {"vacuum_step_hafnia_less_silica_eV": -2.108, "slab_gap_eV": 3.282, "highest_filled_state_shares": {"Si": 0.05, "O": 0.93, "Hf": 0.0, "Ga": 0.0, "Li": 0.02}, "lowest_empty_state_shares": {"Si": 0.0, "O": 0.38, "Hf": 0.62, "Ga": 0.0, "Li": 0.0}, "threshold_shift_V": -0.294, "largest_force_left_eV_per_angstrom": 0.113, "dopants": {"Ga": {"effective_coordination_number": 4.14, "oxygen_bond_angstrom": 1.856, "share_of_its_oxygens_on_Si": 0.6, "share_of_its_oxygens_on_Hf": 0.4}, "Li": {"effective_coordination_number": 2.48, "oxygen_bond_angstrom": 1.881, "share_of_its_oxygens_on_Si": 0.82, "share_of_its_oxygens_on_Hf": 0.27}}, "Si_O_Si_bridges": 40, "oxygens_on_one_Si": 16, "O_O_bonds": 0}, "structure_from_the_learned_potentials": {"cell_angstrom": [10.5, 10.5, 28.0], "elements": "Si O O O O O Si Si Si O O Si O O O O Si O Si O O Si Si O O O Si O O Si O O Si Si O Si O Si O O Si Si Si O O O O O Si O O O O O O O O O Si O O O Si O Si O Si O O O Si O Hf Hf Hf O O O O O O O O O O O O Hf Hf Hf O O Hf Hf Hf O Hf Hf O Hf Hf O O O O O Hf O O O Hf Hf O Hf O O O Hf O Hf O O O O O O O O Hf O O O O O O Hf Hf Hf O Hf O O O O O O Ga Li Ga O O O O O O Ga Li Li Ga Li", "tags": "1110001011101001010110000001010001111000110010010101001010110110100101012222112221122111111211222121212111221111211122122111122222122121222111221111111111111111", "positions_angstrom": [[10.086, 6.037, 10.843], [8.996, 5.317, 9.894], [5.005, 9.816, 10.17], [1.648, 9.165, 5.661], [3.771, 7.743, 5.283], [7.476, 1.032, 5.924], [9.787, 2.848, 13.872], [8.667, 5.42, 8.337], [3.713, 6.455, 15.105], [9.578, 1.771, 15.044], [5.251, 3.839, 11.498], [5.131, 8.196, 6.07], [1.928, 0.687, 12.099], [7.151, 5.95, 8.217], [3.136, 3.356, 7.226], [3.008, 7.941, 14.839], [9.757, 3.975, 6.315], [8.364, 3.649, 13.615], [4.71, 3.02, 7.198], [3.842, 1.815, 10.863], [1.985, 4.214, 9.455], [0.182, 9.459, 6.277], [2.316, 7.725, 5.979], [6.136, 0.165, 7.946], [9.752, 8.157, 5.94], [8.655, 4.036, 7.503], [6.038, 0.501, 6.386], [3.605, 8.826, 12.17], [9.465, 2.635, 5.509], [1.741, 5.164, 10.732], [4.958, 1.707, 6.26], [1.26, 6.576, 5.56], [10.224, 6.617, 6.124], [4.638, 8.483, 11.02], [3.525, 9.501, 17.562], [5.185, 2.551, 10.372], [6.226, 7.025, 18.95], [5.891, 5.716, 7.228], [1.317, 1.88, 8.528], [0.708, 3.971, 7.032], [6.427, 0.02, 9.566], [4.127, 4.489, 12.586], [0.189, 0.71, 8.686], [9.818, 6.382, 7.696], [7.107, 5.981, 13.164], [0.458, 9.828, 7.853], [9.933, 0.17, 5.561], [6.427, 1.488, 10.393], [9.016, 1.282, 6.277], [0.383, 4.829, 11.647], [6.062, 6.858, 6.054], [0.058, 0.484, 10.282], [9.345, 1.273, 7.898], [4.539, 5.926, 8.12], [3.794, 7.548, 9.977], [2.402, 7.455, 7.589], [9.27, 7.233, 11.514], [9.585, 5.311, 5.386], [0.333, 0.676, 11.904], [3.05, 5.242, 11.624], [4.741, 8.423, 7.641], [6.035, 7.774, 11.594], [7.744, 4.986, 14.299], [5.104, 2.772, 8.743], [6.555, 7.501, 13.137], [5.697, 9.625, 5.564], [1.774, 3.389, 8.097], [1.014, 6.54, 10.169], [5.662, 4.224, 6.628], [2.37, 10.468, 15.149], [3.788, 7.325, 8.396], [7.661, 9.626, 9.884], [4.4, 4.409, 22.277], [7.9, 9.661, 22.295], [6.15, 1.744, 21.18], [7.9, 0.629, 20.903], [5.984, 9.486, 18.502], [6.165, 1.934, 19.112], [6.152, 8.367, 22.664], [4.401, 3.156, 20.692], [7.904, 8.41, 20.71], [2.444, 5.462, 15.389], [0.314, 7.472, 14.159], [6.148, 5.556, 22.71], [6.147, 0.31, 22.716], [7.542, 7.73, 16.706], [0.4, 3.94, 14.401], [4.427, 8.027, 18.395], [6.314, 0.651, 17.4], [6.642, 5.824, 17.048], [6.586, 4.74, 15.395], [4.4, 0.628, 20.895], [9.707, 0.969, 16.832], [1.092, 3.272, 18.506], [4.399, 9.663, 22.292], [0.9, 0.63, 20.896], [0.9, 4.41, 22.283], [7.788, 3.296, 18.574], [4.402, 8.408, 20.709], [7.839, 8.48, 18.598], [7.898, 4.408, 22.281], [4.613, 6.674, 16.556], [2.65, 0.313, 22.713], [0.436, 4.992, 17.503], [6.652, 10.396, 15.594], [2.713, 7.141, 19.064], [2.652, 6.999, 21.19], [9.646, 3.117, 22.656], [8.252, 5.035, 17.883], [0.805, 10.153, 17.239], [2.593, 0.654, 17.046], [0.855, 6.7, 18.444], [9.653, 8.369, 22.666], [0.38, 5.736, 15.383], [9.577, 7.32, 19.063], [10.191, 2.057, 12.501], [7.9, 5.884, 20.897], [9.649, 1.747, 21.184], [8.361, 10.252, 17.922], [9.651, 7.0, 21.191], [2.652, 5.557, 22.71], [2.601, 1.789, 19.007], [9.684, 2.296, 18.849], [9.545, 9.663, 15.531], [1.086, 2.18, 16.863], [2.651, 3.117, 22.648], [0.895, 3.157, 20.698], [9.651, 0.312, 22.717], [2.65, 1.746, 21.179], [7.899, 3.157, 20.695], [10.28, 9.917, 12.739], [9.65, 5.557, 22.71], [0.902, 5.882, 20.896], [4.593, 0.482, 13.616], [0.9, 8.407, 20.709], [0.98, 9.033, 15.438], [0.9, 9.664, 22.291], [6.151, 6.999, 21.189], [6.149, 3.115, 22.65], [4.329, 3.116, 18.595], [5.843, 4.308, 18.154], [2.796, 4.338, 18.526], [4.401, 5.882, 20.892], [2.65, 8.369, 22.663], [4.406, 5.639, 13.764], [7.9, 8.422, 13.579], [3.443, 1.517, 12.664], [2.25, 3.659, 14.742], [7.818, 9.018, 15.38], [7.772, 2.066, 17.019], [8.92, 5.764, 15.092], [5.52, 8.076, 14.215], [3.453, 3.226, 13.377], [4.481, 1.697, 17.067], [0.852, 7.429, 16.67], [4.014, 9.256, 13.924], [6.264, 0.972, 14.132], [7.762, 7.982, 10.432], [9.673, 8.261, 12.945], [3.067, 0.165, 10.504]]}, "structure_after_r2SCAN": {"cell_angstrom": [10.5, 10.5, 28.0], "elements": "Si O O O O O Si Si Si O O Si O O O O Si O Si O O Si Si O O O Si O O Si O O Si Si O Si O Si O O Si Si Si O O O O O Si O O O O O O O O O Si O O O Si O Si O Si O O O Si O Hf Hf Hf O O O O O O O O O O O O Hf Hf Hf O O Hf Hf Hf O Hf Hf O Hf Hf O O O O O Hf O O O Hf Hf O Hf O O O Hf O Hf O O O O O O O O Hf O O O O O O Hf Hf Hf O Hf O O O O O O Ga Li Ga O O O O O O Ga Li Li Ga Li", "tags": "1110001011101001010110000001010001111000110010010101001010110110100101012222112221122111111211222121212111221111211122122111122222122121222111221111111111111111", "positions_angstrom": [[10.111, 6.01, 10.763], [9.04, 5.206, 9.866], [5.004, 9.81, 10.148], [1.648, 9.165, 5.661], [3.771, 7.743, 5.283], [7.476, 1.032, 5.924], [9.722, 2.657, 13.694], [8.667, 5.42, 8.337], [3.664, 6.263, 14.946], [9.456, 1.546, 14.821], [5.313, 3.805, 11.452], [5.131, 8.196, 6.07], [2.011, 0.679, 11.979], [7.151, 5.95, 8.217], [3.136, 3.356, 7.226], [2.99, 7.746, 14.686], [9.757, 3.975, 6.315], [8.329, 3.471, 13.36], [4.71, 3.02, 7.198], [3.907, 1.788, 10.805], [1.992, 4.176, 9.465], [0.182, 9.459, 6.277], [2.316, 7.725, 5.979], [6.136, 0.165, 7.946], [9.752, 8.157, 5.94], [8.655, 4.036, 7.503], [6.038, 0.501, 6.386], [3.595, 8.792, 12.148], [9.465, 2.635, 5.509], [1.762, 5.146, 10.718], [4.958, 1.707, 6.26], [1.26, 6.576, 5.56], [10.224, 6.617, 6.124], [4.604, 8.474, 10.977], [3.509, 9.249, 17.361], [5.248, 2.529, 10.342], [6.196, 6.706, 18.694], [5.891, 5.716, 7.228], [1.317, 1.88, 8.528], [0.708, 3.971, 7.032], [6.441, -0.0, 9.554], [4.153, 4.395, 12.508], [0.189, 0.71, 8.686], [9.818, 6.382, 7.696], [7.083, 5.85, 12.95], [0.458, 9.828, 7.853], [9.933, 0.17, 5.561], [6.482, 1.465, 10.368], [9.016, 1.282, 6.277], [0.4, 4.849, 11.641], [6.062, 6.858, 6.054], [0.087, 0.34, 10.251], [9.345, 1.273, 7.898], [4.539, 5.926, 8.12], [3.73, 7.558, 9.961], [2.402, 7.455, 7.589], [9.26, 7.248, 11.293], [9.585, 5.311, 5.386], [0.431, 0.536, 11.843], [3.083, 5.195, 11.582], [4.741, 8.423, 7.641], [5.988, 7.686, 11.454], [7.7, 4.803, 14.046], [5.104, 2.772, 8.743], [6.525, 7.37, 12.969], [5.697, 9.625, 5.564], [1.774, 3.389, 8.097], [1.047, 6.503, 10.106], [5.662, 4.224, 6.628], [2.478, 10.215, 14.888], [3.788, 7.325, 8.396], [7.666, 9.598, 9.88], [4.354, 4.058, 21.997], [7.854, 9.311, 22.016], [6.104, 1.394, 20.901], [7.854, 0.279, 20.623], [5.964, 9.176, 18.264], [6.117, 1.619, 18.853], [6.105, 8.016, 22.385], [4.355, 2.805, 20.413], [7.858, 8.06, 20.43], [2.394, 5.262, 15.171], [0.296, 7.225, 13.887], [6.102, 5.206, 22.43], [6.1, -0.04, 22.437], [7.514, 7.436, 16.463], [0.346, 3.704, 14.255], [4.394, 7.736, 18.15], [6.244, 0.349, 17.159], [6.625, 5.526, 16.806], [6.546, 4.484, 15.126], [4.354, 0.278, 20.615], [9.653, 0.681, 16.574], [1.047, 3.006, 18.214], [4.353, 9.312, 22.012], [0.853, 0.279, 20.616], [0.854, 4.06, 22.003], [7.745, 2.981, 18.304], [4.356, 8.058, 20.429], [7.807, 8.19, 18.34], [7.852, 4.058, 22.001], [4.579, 6.437, 16.37], [2.604, -0.038, 22.433], [0.416, 4.77, 17.271], [6.63, 10.147, 15.37], [2.679, 6.836, 18.794], [2.605, 6.648, 20.91], [9.6, 2.766, 22.376], [8.232, 4.707, 17.601], [0.805, 9.905, 16.902], [2.583, 0.395, 16.811], [0.812, 6.5, 18.159], [9.607, 8.018, 22.386], [0.33, 5.533, 15.141], [9.514, 7.016, 18.8], [10.165, 1.874, 12.348], [7.854, 5.534, 20.617], [9.603, 1.397, 20.905], [8.341, 9.958, 17.687], [9.605, 6.649, 20.911], [2.606, 5.207, 22.43], [2.554, 1.482, 18.738], [9.652, 1.98, 18.56], [9.499, 9.394, 15.293], [1.068, 1.924, 16.581], [2.605, 2.767, 22.368], [0.849, 2.806, 20.419], [9.605, -0.038, 22.437], [2.604, 1.395, 20.899], [7.853, 2.806, 20.416], [10.567, 9.73, 12.759], [9.604, 5.207, 22.431], [0.855, 5.531, 20.617], [4.72, 0.395, 13.506], [0.854, 8.057, 20.429], [0.985, 8.814, 15.096], [0.854, 9.313, 22.012], [6.104, 6.649, 20.909], [6.103, 2.764, 22.37], [4.299, 2.823, 18.325], [5.818, 4.004, 17.897], [2.771, 4.022, 18.237], [4.355, 5.531, 20.612], [2.604, 8.019, 22.383], [4.456, 5.536, 13.664], [7.886, 8.289, 13.346], [3.553, 1.417, 12.588], [2.2, 3.45, 14.598], [7.765, 8.754, 15.169], [7.698, 1.762, 16.766], [8.867, 5.562, 14.866], [5.55, 7.958, 14.095], [3.483, 3.13, 13.289], [4.454, 1.426, 16.8], [0.777, 7.242, 16.398], [4.03, 9.191, 13.889], [6.417, 0.834, 13.942], [7.702, 7.905, 10.27], [9.659, 8.177, 12.774], [3.095, 0.214, 10.333]]}, "run_times": ["melt and quench of 2 cells with the learned potential PET-MAD, 64 runs (160 atoms): 3,092 to 6,317 s each on 4 vCPUs (AMD EPYC, Intel Xeon).", "r²SCAN relaxation, 128 runs (160 atoms): 94 to 675 s each on 16 vCPUs (AMD EPYC, Intel Xeon).", "HSE06 single point, 4 runs (160 atoms): 408 to 799 s each on 16 vCPUs (AMD EPYC, Intel Xeon)."]}